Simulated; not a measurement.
{"formula": "SrYMgIn", "space_group": "F-43m", "property": "Bader charges", "method": {"name": "r²SCAN, with Bader's analysis of the density", "program": "our DFT code", "known_error": "In our tests on over 100 crystals, our DFT code's and VASP's mean charges of an element differed by 0.01 e in the median, and by about 0.3 e at most, in perchlorates, where our DFT code's match a calculation with all the electrons."}, "notes": ["A Bader charge is not an oxidation state: in a salt it's usually smaller, and in an alloy it also counts how the atoms share the space.", "Our own script averages the atoms' charges, and gives any maximum of the density on a bond between two like atoms of a non-metal or metalloid to those atoms.", "Electrons between the atoms, as in an electride, count as an atom's unless the density has a maximum there."], "structure": {"cell": {"a": 7.833}, "sites": [["Sr", "4a", 0, 0, 0], ["Y", "4b", 0.5, 0.5, 0.5], ["Mg", "4c", 0.25, 0.25, 0.25], ["In", "4d", 0.75, 0.75, 0.75]], "relaxed_in": "r²SCAN", "starting_structure": "a calculated one from the Alexandria database"}, "values": {"mean_charges_e": {"Sr": 1.2, "Y": 1.23, "Mg": -0.36, "In": -2.08}, "mean_basin_volumes_Å3": {"Sr": 20.9, "Y": 23.3, "Mg": 28.8, "In": 47.2}}, "ground_state": {"method": "r²SCAN", "program": "our DFT code", "energy_above_hull_meV_per_atom": 89, "magnetic_order": "none"}, "run_times": {"this_property": ["Our DFT code, r²SCAN single point with Bader charges (4 atoms, 12×12×12 k-mesh): 11 s on 4 vCPUs (AMD EPYC)."]}}